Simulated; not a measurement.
{"material": "amorphous SiO₂/largely crystalline HfO₂ with an oxide layer of 75% La and 25% B", "family": "dipole layers between amorphous silica and largely crystalline hafnia", "design": {"dopant": "B", "codopant": "La", "share": 75}, "added_cations_1e14_per_cm2": {"B": 1.81, "La": 5.44}, "method": "Learned potentials made this structure. NEP89 quenched the two films, and PET-MAD relaxed them, and then, with every mass set to 25 u, melted the middle of the stack at 5000 K, held it at 3200 K for 4.5 ps, cooled it to 1400 K in 9 ps and then to 100 K, and relaxed it. r²SCAN at 500 eV (PAW, Γ point, dipole correction) then relaxed it for up to 12 steps, towards 0.12 eV/Å. Atoms tagged 0 stayed where the potentials put them, and those tagged 2 moved as one body. The undoped stacks' and crystalline oxides' values were calculated beforehand in the DFT code, with the same PAW files. A threshold shift is the vacuum step of a blank, which is the same stack with a layer of HfO₂, less this stack's.", "check_against_measurements": "This method missed its check: for six elements, differences between mean shifts were 0.32 V off, where 0.25 was allowed and predicting no change gives 0.44. That supports a large change's direction, and not its size. The other quantities are unchecked.", "limits": "There is no silicon channel, gate metal or fixed charge, and the layer was put at the interface by hand. The potentials have no explicit long-range electrostatics. PET-MAD's energies favour large dipoles more than r²SCAN's do, so it probably exaggerates differences between layers. The slab's free faces can set its gap. The melt's height is fixed by an assumed volume for each oxide, which the added thickness mostly repeats.", "note": "This is one small glass. Its step scatters from glass to glass by 0.6 to 1.2 V, depending on the layer, so only the mean of many is a prediction. A state's shares are as the DFT code divides it among the atoms, and another division would give other shares.", "zero_of_the_shifts": "The blank only adds HfO₂ to HfO₂, which should shift nothing, yet its vacuum step lies 0.26 ± 0.05 V from that of the stack with no layer, for an unknown cause. So the zero of these shifts is unsure by about that much, and those from the blank were mostly more negative than the measured ones.", "threshold_shift_of_all_cells_V": {"mean": -0.609, "standard_error": 0.068, "cells": 127, "mean_from_the_stack_with_no_layer": -0.345}, "r2SCAN": {"vacuum_step_hafnia_less_silica_eV": 0.361, "slab_gap_eV": 3.661, "highest_filled_state_shares": {"O": 0.95, "Si": 0.0, "Hf": 0.05, "La": 0.0, "B": 0.0}, "lowest_empty_state_shares": {"O": 0.65, "Si": 0.28, "Hf": 0.02, "La": 0.04, "B": 0.01}, "threshold_shift_V": -1.954, "largest_force_left_eV_per_angstrom": 0.069, "dopants": {"B": {"effective_coordination_number": 3.0, "oxygen_bond_angstrom": 1.365, "share_of_its_oxygens_on_Si": 0.5, "share_of_its_oxygens_on_Hf": 0.5}, "La": {"effective_coordination_number": 5.73, "oxygen_bond_angstrom": 2.46, "share_of_its_oxygens_on_Si": 0.33, "share_of_its_oxygens_on_Hf": 0.73}}, "Si_O_Si_bridges": 43, "oxygens_on_one_Si": 10, "O_O_bonds": 0}, "structure_from_the_learned_potentials": {"cell_angstrom": [10.5, 10.5, 29.0], "elements": "O O O Si O O Si O O Si Si Si O O Si Si O Si O Si O Si Si Si O O Si O Si O O O Si Si O O Si O O Si O O Si O O O O O O O O O O Si O Si Si O O Si O O O O O O O O Si O O O O O O O Hf Hf Hf Hf Hf Hf O Hf O Hf O O O O Hf O Hf O O O Hf O O Hf O O O O O O Hf Hf O O O O Hf Hf O O O O O O O O O O Hf O O O O O Hf Hf Hf Hf O Hf O Hf O O O O O Hf O La O O La O B O O B O O La O La O O La La O", "tags": "10010000100000111011110111110010001010000100001011110011000110000111010121122221211111121222112222112211111121212121211121222121221122221212122111111111111111111111", "positions_angstrom": [[8.684, 2.282, 11.014], [1.394, 6.51, 7.406], [8.62, 4.161, 5.148], [0.294, 7.445, 11.191], [8.257, 10.079, 8.688], [5.277, 7.773, 5.62], [3.845, 8.242, 6.188], [9.301, 0.424, 6.587], [5.649, 8.714, 9.656], [4.896, 7.31, 8.899], [1.675, 0.043, 8.774], [8.517, 4.153, 8.276], [9.757, 8.275, 7.32], [2.667, 0.768, 7.737], [7.16, 9.387, 9.815], [7.13, 1.742, 11.051], [6.671, 1.912, 12.571], [6.628, 7.547, 6.474], [4.137, 6.514, 10.055], [2.778, 0.377, 11.777], [3.977, 2.283, 9.849], [8.079, 7.509, 12.012], [4.367, 3.67, 6.191], [4.719, 4.638, 13.369], [7.664, 8.328, 13.331], [3.32, 7.012, 15.541], [9.085, 3.9, 11.045], [9.576, 6.764, 12.051], [2.022, 5.938, 6.023], [6.277, 7.185, 8.041], [8.073, 8.319, 10.617], [3.202, 4.806, 6.057], [3.911, 0.792, 6.726], [8.727, 9.536, 7.238], [6.449, 2.436, 9.697], [3.847, 7.892, 7.792], [0.515, 9.455, 13.33], [3.892, 2.138, 5.768], [4.679, 3.568, 7.78], [0.535, 7.675, 8.126], [0.061, 2.708, 6.317], [9.975, 9.166, 16.753], [7.195, 4.681, 5.819], [7.486, 8.92, 6.406], [1.434, 8.998, 8.37], [0.747, 5.16, 5.306], [6.334, 4.892, 13.545], [3.81, 9.864, 5.945], [0.092, 7.202, 9.615], [6.979, 0.123, 10.859], [3.857, 5.875, 12.687], [2.439, 2.024, 11.826], [7.202, 4.192, 7.357], [10.064, 4.243, 5.968], [8.265, 4.335, 12.415], [3.118, 5.958, 11.221], [5.148, 2.332, 8.709], [7.341, 6.294, 5.757], [0.371, 0.977, 8.573], [3.443, 3.084, 11.132], [2.23, 10.474, 10.296], [2.702, 7.331, 5.434], [9.688, 4.899, 7.419], [8.979, 2.593, 8.393], [5.714, 4.137, 5.341], [0.212, 8.967, 11.766], [2.751, 4.478, 10.707], [8.443, 4.705, 9.783], [9.943, 1.676, 7.441], [4.537, 3.462, 12.27], [5.21, 1.019, 7.722], [4.225, 10.449, 12.207], [9.883, 0.807, 23.852], [2.767, 2.0, 19.371], [9.707, 9.528, 20.064], [1.134, 3.201, 21.836], [2.886, 4.618, 22.317], [1.134, 1.955, 23.424], [8.139, 7.2, 23.427], [1.23, 3.301, 19.801], [6.386, 4.619, 22.316], [9.454, 0.582, 16.076], [4.674, 10.002, 17.982], [7.995, 8.55, 19.685], [8.403, 1.46, 17.759], [6.472, 0.644, 17.574], [6.381, 9.762, 20.231], [8.145, 8.449, 21.844], [9.958, 10.468, 14.035], [1.135, 5.728, 22.036], [9.886, 9.864, 22.33], [1.137, 8.45, 21.843], [0.637, 3.3, 16.131], [0.876, 8.212, 14.238], [9.889, 8.496, 23.806], [2.885, 8.498, 23.8], [8.135, 1.953, 23.422], [2.883, 3.25, 23.792], [0.479, 7.064, 17.306], [6.516, 5.646, 18.689], [9.884, 3.249, 23.797], [4.634, 0.48, 22.033], [10.162, 1.929, 19.78], [1.821, 9.05, 17.125], [8.069, 4.22, 18.112], [2.983, 9.571, 20.183], [4.725, 8.71, 19.66], [4.056, 5.442, 16.578], [4.637, 5.732, 22.029], [2.923, 4.41, 20.24], [6.382, 3.249, 23.788], [9.845, 4.552, 20.096], [2.883, 9.866, 22.326], [9.839, 5.506, 18.063], [2.89, 6.055, 23.845], [6.257, 1.939, 19.203], [8.137, 0.476, 22.037], [0.669, 3.985, 18.051], [6.215, 7.219, 19.855], [0.716, 1.407, 16.814], [2.884, 0.81, 23.848], [7.339, 9.24, 17.903], [1.133, 0.478, 22.039], [4.632, 3.206, 21.833], [6.384, 9.867, 22.325], [9.402, 2.43, 15.142], [6.386, 6.056, 23.844], [6.294, 5.875, 16.606], [8.141, 3.2, 21.835], [8.137, 5.729, 22.033], [8.308, 2.779, 19.564], [4.52, 3.098, 19.721], [4.633, 1.956, 23.418], [4.638, 7.202, 23.423], [9.886, 6.054, 23.849], [9.886, 4.616, 22.321], [4.403, 4.362, 14.895], [1.137, 7.201, 23.428], [6.419, 4.31, 20.214], [6.388, 8.498, 23.797], [5.34, 8.994, 15.395], [4.636, 8.454, 21.841], [6.382, 0.809, 23.846], [3.808, 8.668, 16.618], [4.796, 4.421, 18.214], [6.132, 10.377, 13.529], [2.26, 4.695, 16.378], [9.775, 4.956, 16.097], [1.349, 6.06, 14.658], [7.021, 6.276, 11.792], [0.592, 8.399, 17.007], [4.277, 7.333, 18.017], [1.21, 3.643, 14.232], [7.215, 5.164, 12.533], [7.596, 10.438, 15.618], [5.982, 1.988, 16.212], [0.152, 2.185, 12.927], [1.724, 0.022, 12.987], [7.52, 8.076, 15.951], [0.113, 3.916, 11.38], [1.779, 6.816, 11.554], [1.139, 0.018, 19.106], [7.328, 3.634, 15.709], [8.363, 6.83, 18.53]]}, "structure_after_r2SCAN": {"cell_angstrom": [10.5, 10.5, 29.0], "elements": "O O O Si O O Si O O Si Si Si O O Si Si O Si O Si O Si Si Si O O Si O Si O O O Si Si O O Si O O Si O O Si O O O O O O O O O O Si O Si Si O O Si O O O O O O O O Si O O O O O O O Hf Hf Hf Hf Hf Hf O Hf O Hf O O O O Hf O Hf O O O Hf O O Hf O O O O O O Hf Hf O O O O Hf Hf O O O O O O O O O O Hf O O O O O Hf Hf Hf Hf O Hf O Hf O O O O O Hf O La O O La O B O O B O O La O La O O La La O", "tags": "10010000100000111011110111110010001010000100001011110011000110000111010121122221211111121222112222112211111121212121211121222121221122221212122111111111111111111111", "positions_angstrom": [[8.615, 2.325, 10.983], [1.394, 6.51, 7.406], [8.62, 4.161, 5.148], [0.237, 7.364, 11.109], [8.257, 10.079, 8.688], [5.277, 7.773, 5.62], [3.845, 8.242, 6.188], [9.301, 0.424, 6.587], [5.626, 8.721, 9.644], [4.896, 7.31, 8.899], [1.675, 0.043, 8.774], [8.517, 4.153, 8.276], [9.757, 8.275, 7.32], [2.667, 0.768, 7.737], [7.133, 9.412, 9.806], [7.069, 1.763, 11.08], [6.66, 1.924, 12.612], [6.628, 7.547, 6.474], [4.114, 6.471, 10.002], [2.714, 0.357, 11.755], [3.908, 2.197, 9.755], [8.008, 7.439, 11.914], [4.367, 3.67, 6.191], [4.615, 4.524, 13.222], [7.589, 8.157, 13.271], [3.08, 6.704, 15.213], [9.033, 3.947, 11.044], [9.509, 6.694, 11.956], [2.022, 5.938, 6.023], [6.277, 7.185, 8.041], [8.047, 8.329, 10.575], [3.202, 4.806, 6.057], [3.911, 0.792, 6.726], [8.727, 9.536, 7.238], [6.4, 2.482, 9.729], [3.847, 7.892, 7.792], [0.452, 9.325, 13.2], [3.892, 2.138, 5.768], [4.679, 3.568, 7.78], [0.535, 7.675, 8.126], [0.061, 2.708, 6.317], [9.714, 8.916, 16.551], [7.195, 4.681, 5.819], [7.486, 8.92, 6.406], [1.434, 8.998, 8.37], [0.747, 5.16, 5.306], [6.195, 4.918, 13.417], [3.81, 9.864, 5.945], [0.019, 7.121, 9.541], [6.936, 0.157, 10.826], [3.746, 5.758, 12.578], [2.349, 1.991, 11.748], [7.202, 4.192, 7.357], [10.064, 4.243, 5.968], [8.175, 4.367, 12.388], [3.051, 5.879, 11.108], [5.148, 2.332, 8.709], [7.341, 6.294, 5.757], [0.371, 0.977, 8.573], [3.352, 3.022, 11.008], [2.191, 10.43, 10.283], [2.702, 7.331, 5.434], [9.688, 4.899, 7.419], [8.979, 2.593, 8.393], [5.714, 4.137, 5.341], [0.183, 8.898, 11.619], [2.68, 4.414, 10.544], [8.404, 4.73, 9.762], [9.943, 1.676, 7.441], [4.518, 3.4, 12.06], [5.21, 1.019, 7.722], [4.167, 10.457, 12.138], [9.537, 0.405, 23.531], [2.432, 1.633, 19.052], [9.367, 9.171, 19.772], [0.788, 2.798, 21.515], [2.54, 4.215, 21.996], [0.788, 1.552, 23.103], [7.793, 6.797, 23.106], [0.901, 2.918, 19.486], [6.04, 4.216, 21.995], [9.221, 0.323, 15.857], [4.358, 9.66, 17.688], [7.662, 8.196, 19.401], [8.048, 1.212, 17.41], [6.149, 0.267, 17.222], [6.036, 9.39, 19.924], [7.799, 8.046, 21.523], [9.82, 10.28, 13.837], [0.789, 5.326, 21.716], [9.54, 9.461, 22.009], [0.791, 8.047, 21.522], [0.397, 3.022, 15.897], [0.802, 8.063, 14.071], [9.544, 8.093, 23.485], [2.539, 8.095, 23.479], [7.789, 1.55, 23.101], [2.537, 2.848, 23.471], [0.135, 6.746, 16.854], [6.23, 5.277, 18.404], [9.538, 2.846, 23.476], [4.288, 0.077, 21.712], [9.823, 1.572, 19.426], [1.544, 8.702, 16.855], [7.772, 3.902, 17.777], [2.652, 9.193, 19.873], [4.389, 8.342, 19.35], [3.791, 5.182, 16.338], [4.291, 5.33, 21.708], [2.585, 4.03, 19.916], [6.037, 2.846, 23.467], [9.454, 4.144, 19.771], [2.537, 9.463, 22.005], [9.519, 5.186, 17.745], [2.544, 5.652, 23.524], [5.876, 1.59, 18.792], [7.791, 0.073, 21.716], [0.437, 3.768, 17.777], [5.893, 6.854, 19.533], [0.474, 1.135, 16.592], [2.539, 0.407, 23.527], [7.023, 8.921, 17.632], [0.787, 0.075, 21.718], [4.286, 2.803, 21.512], [6.038, 9.464, 22.004], [9.168, 2.148, 14.884], [6.041, 5.653, 23.523], [6.019, 5.577, 16.351], [7.795, 2.798, 21.514], [7.792, 5.326, 21.712], [7.989, 2.461, 19.26], [4.178, 2.723, 19.405], [4.287, 1.553, 23.097], [4.292, 6.799, 23.102], [9.54, 5.651, 23.528], [9.54, 4.213, 22.0], [4.286, 4.057, 14.691], [0.791, 6.798, 23.107], [6.123, 3.906, 19.895], [6.042, 8.095, 23.476], [5.116, 8.73, 15.166], [4.29, 8.052, 21.52], [6.036, 0.406, 23.525], [3.516, 8.367, 16.294], [4.496, 4.088, 17.927], [5.975, 10.32, 13.565], [2.013, 4.421, 16.087], [9.479, 4.633, 15.802], [1.043, 5.815, 14.432], [6.931, 6.234, 11.608], [0.307, 8.098, 16.693], [3.935, 7.004, 17.69], [0.987, 3.382, 14.023], [7.092, 5.166, 12.42], [7.427, 10.066, 15.413], [5.696, 1.458, 15.67], [-0.032, 1.959, 12.729], [1.65, -0.063, 12.929], [7.295, 7.706, 15.735], [0.056, 3.941, 11.363], [1.716, 6.733, 11.435], [0.814, -0.368, 18.832], [7.041, 3.258, 15.409], [8.071, 6.516, 18.232]]}, "run_times": ["melt and quench of 2 cells with the learned potential PET-MAD, 64 runs (164 atoms): 2,073 to 5,187 s each on 4 vCPUs (AMD EPYC, Intel Xeon).", "r²SCAN relaxation, 127 runs (164 atoms): 141 to 1,256 s each on 16 vCPUs (AMD EPYC, Intel Xeon).", "HSE06 single point, 4 runs (164 atoms): 614 to 1,033 s each on 16 vCPUs (Intel Xeon)."]}